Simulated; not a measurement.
{"material": "amorphous C₃₁N₂₇Si₂₃H₁₉ at 2.807 g/cm³", "family": "covalent amorphous films", "design": {"base": "Si", "second": "N", "second_percent": 27, "third": "H", "third_percent": 19, "fourth": "C", "fourth_percent": 31, "packing": 98}, "nominal_atomic_percent": {"C": 31.0, "H": 19.0, "N": 27.0, "Si": 23.0}, "method": "One cell of this glass, which learned potentials quenched from the melt and DFT then relaxed. One cell's values scatter about the glass's. Springs hindered gas molecules from forming while it was hot, and where there is Si they also hinder any O from bonding to C or H. The density is an input. So fast a quench leaves far more dangling bonds than a real film has, and the composition may really crystallise or unmix. VASP then calculated the cells in r²SCAN+rVV10 at one k-point, without spin. A cell counts as relaxed if no force is over 0.15 eV/Å. A learned potential proposes how the ions follow a strain or a field, and directions in which it slides are pinned. That can leave one cell's modulus a fifth too high. The moduli are Voigt's averages, an upper bound. Neighbours are counted within 0.4 Å of the sum of their covalent radii but not across four-membered rings, and their means are over the atoms other than hydrogen. The mean bond length averages each kind of bond's median, and leaves out bonds to hydrogen. The formation energy is from the elements' crystals and molecules, whose runs had their own cutoff and k-meshes, with no correction. The electrons' responses are plain r²SCAN's. The spectrum is of independent electrons on a finer mesh, with the empty bands raised by HSE06's shift. The index is at 633 nm, from ε∞ in a finite field, with that spectrum's dispersion. A defect's absorption can pull a cell's index below √ε∞.", "check_against_measurements": {"summary": "Against measurements on deposited films, at their measured densities, this method's mean error, and its root-mean-square error in a change, were: Young's modulus 15% high and 31% (9 cases, and 4 with no value); index 31% high and 76% (10 cases, and 7 with no value); dielectric constant κ 4% low and 23% (13 cases, and 1 with no value). Over amorphous materials of all sorts, they were 1% high and 2% for 50 bond lengths, and 1% high and 13% for 53 coordination numbers. The index did no better than predicting no change. No formation energy or thermal conductivity was compared.", "properties": {"Young's modulus": {"bar": "missed, with an error in a change of 31%, against a bar of 22% and 143% for predicting no change", "least_change_taken_as_resolved": "37%"}, "dielectric constant κ": {"bar": "missed, with an error in a change of 23%, against a bar of 15% and 40% for predicting no change", "least_change_taken_as_resolved": "27%"}, "mean bond length": {"bar": "missed, with an error in a change of 2.7% among films, against a bar of 2% and 22% for predicting no change", "least_change_taken_as_resolved": "4%"}, "mean coordination number": {"bar": "missed, with an error in a change of 13% (15% among films), against a bar of 10% and 69% for predicting no change", "least_change_taken_as_resolved": "17%"}}, "failed": {"refractive index": "an error in a change of 76%, against a bar of 3.5% and 18% for predicting no change"}}, "atoms_in_the_cell": {"C": 37, "H": 22, "N": 32, "Si": 27}, "density_g_per_cm3": 2.807, "mean_coordination": 3.458, "mean_bond_length_angstrom": 1.673, "formation_energy_ev_per_atom": -0.312, "pressure_gpa": 4.079, "hse06_gap_between_levels_at_gamma_ev": 0.87, "failures": ["It gave no response to a field. The electrons didn't reach self-consistency.", "It gave no elastic constants. The learned potential, which proposes the ions' moves, kept sliding into other minima."], "structure_from_the_learned_potential": {"cubic_cell_side_angstrom": 9.966, "positions_angstrom": {"C": [[4.801, 5.507, 6.185], [4.446, 3.363, 4.097], [7.518, 6.241, 3.828], [1.237, 1.467, 0.524], [2.386, 2.196, 0.512], [7.077, 7.106, 5.992], [9.082, 9.929, 8.605], [4.14, 8.216, 8.908], [3.107, 3.828, 2.251], [0.459, 9.616, 8.748], [0.235, 2.115, 1.25], [3.529, 4.785, 5.939], [8.808, 8.956, 6.259], [2.466, 4.456, 3.299], [8.47, 7.457, 4.158], [1.606, 4.575, 0.213], [8.04, 7.937, 5.505], [5.051, 6.538, 7.176], [8.304, 9.448, 7.555], [3.22, 4.134, 4.574], [4.288, 3.256, 2.628], [1.027, 4.406, 2.995], [2.195, 3.512, 1.112], [2.0, 4.679, 8.899], [1.103, 8.523, 8.003], [6.831, 6.037, 5.111], [1.249, 0.117, 9.884], [6.495, 6.998, 7.339], [0.219, 5.595, 2.864], [4.133, 6.902, 3.281], [0.745, 3.476, 1.654], [4.317, 9.508, 8.417], [5.853, 5.094, 5.372], [5.814, 3.758, 4.72], [9.381, 5.568, 1.656], [0.147, 4.559, 0.722], [4.052, 7.12, 7.898]], "H": [[6.535, 3.736, 3.928], [2.023, 2.162, 3.363], [4.263, 2.336, 4.442], [0.333, 1.188, 6.079], [3.264, 1.854, 0.018], [2.183, 8.631, 8.086], [2.561, 3.35, 4.916], [4.777, 8.797, 6.569], [6.489, 7.924, 7.91], [4.763, 7.347, 4.052], [4.572, 5.957, 2.971], [3.156, 6.689, 3.718], [4.052, 5.305, 9.643], [6.716, 6.65, 3.194], [7.23, 9.57, 7.642], [2.693, 5.353, 6.329], [3.068, 6.715, 7.711], [0.676, 2.274, 8.909], [3.53, 3.51, 9.33], [1.213, 7.809, 3.698], [9.431, 4.186, 9.924], [2.303, 9.891, 9.646]], "N": [[1.226, 1.919, 3.957], [4.515, 0.033, 1.292], [0.636, 3.792, 5.784], [1.686, 9.475, 5.327], [4.102, 0.159, 4.088], [6.509, 0.796, 5.245], [8.992, 0.401, 3.813], [6.769, 7.182, 0.931], [1.678, 7.372, 0.486], [6.691, 0.016, 0.122], [4.323, 9.622, 6.958], [3.159, 3.987, 8.515], [8.632, 3.286, 3.508], [2.84, 1.884, 6.502], [8.96, 6.813, 9.171], [4.313, 5.821, 0.513], [6.585, 4.908, 9.154], [5.328, 2.451, 0.067], [9.207, 8.508, 1.586], [6.609, 9.093, 2.904], [1.757, 9.533, 2.556], [8.139, 2.254, 6.245], [6.512, 1.716, 2.71], [8.895, 1.616, 1.254], [4.032, 7.848, 2.16], [8.681, 4.784, 7.335], [6.611, 4.39, 1.776], [5.446, 2.813, 7.34], [1.319, 5.575, 8.083], [0.615, 6.666, 5.79], [0.428, 2.68, 8.02], [7.772, 2.461, 8.893]], "Si": [[3.265, 0.302, 5.753], [3.783, 3.282, 7.071], [8.203, 1.801, 2.792], [6.011, 5.628, 0.658], [0.67, 8.389, 6.266], [0.235, 6.847, 4.12], [1.162, 2.302, 6.554], [7.718, 5.863, 8.26], [0.298, 5.222, 6.705], [8.08, 0.972, 9.765], [5.107, 0.696, 9.804], [5.818, 0.452, 3.726], [8.522, 7.076, 0.839], [0.948, 0.259, 3.915], [8.211, 0.659, 5.56], [3.493, 9.478, 2.568], [6.263, 3.234, 8.839], [6.421, 2.437, 5.929], [0.245, 3.338, 4.194], [5.723, 2.871, 1.714], [5.984, 8.82, 1.31], [8.021, 4.768, 2.737], [8.298, 8.861, 3.036], [0.935, 8.791, 1.225], [0.739, 6.97, 8.978], [8.777, 3.054, 7.641], [3.488, 7.325, 0.55]]}}, "structure_relaxed_by_dft": {"cubic_cell_side_angstrom": 9.966, "positions_angstrom": {"C": [[4.795, 5.514, 6.157], [4.458, 3.323, 4.122], [7.476, 6.268, 3.799], [1.239, 1.495, 0.502], [2.464, 2.206, 0.496], [7.043, 7.132, 5.971], [9.127, 0.024, 8.572], [4.118, 8.178, 8.897], [3.112, 3.768, 2.276], [0.446, 9.639, 8.721], [0.248, 2.132, 1.204], [3.533, 4.789, 5.935], [8.864, 8.898, 6.173], [2.5, 4.454, 3.303], [8.426, 7.436, 4.136], [1.641, 4.626, 0.221], [8.082, 7.907, 5.489], [5.032, 6.54, 7.159], [8.27, 9.555, 7.463], [3.239, 4.109, 4.592], [4.287, 3.171, 2.645], [1.084, 4.495, 2.932], [2.22, 3.521, 1.121], [2.003, 4.664, 8.888], [1.112, 8.522, 7.971], [6.79, 6.086, 5.085], [1.249, 0.134, 9.883], [6.46, 7.013, 7.317], [0.258, 5.661, 2.847], [4.01, 6.888, 3.36], [0.762, 3.53, 1.636], [4.315, 9.465, 8.4], [5.838, 5.103, 5.355], [5.817, 3.792, 4.684], [9.341, 5.568, 1.642], [0.169, 4.588, 0.714], [4.021, 7.091, 7.885]], "H": [[6.548, 3.771, 3.903], [2.077, 2.175, 3.348], [4.303, 2.309, 4.523], [0.312, 1.203, 6.027], [3.332, 1.671, 0.846], [2.192, 8.643, 8.054], [2.585, 3.32, 4.921], [4.797, 8.796, 6.554], [6.432, 7.926, 7.907], [4.638, 7.348, 4.131], [4.443, 5.926, 3.084], [3.02, 6.701, 3.797], [3.971, 5.081, 9.846], [6.676, 6.663, 3.149], [7.324, 9.157, 7.798], [2.694, 5.353, 6.323], [3.034, 6.673, 7.704], [0.63, 2.288, 8.858], [2.99, 2.99, 9.199], [0.906, 8.107, 3.766], [9.472, 4.194, 9.907], [2.302, 9.923, 9.632]], "N": [[1.265, 1.951, 3.928], [4.585, 9.889, 1.258], [0.659, 3.819, 5.728], [1.736, 9.517, 5.305], [4.163, 0.137, 4.072], [6.492, 0.824, 5.293], [9.111, 0.379, 3.653], [6.772, 7.203, 0.903], [1.69, 7.387, 0.464], [6.733, 0.055, 0.066], [4.332, 9.613, 6.95], [3.079, 3.862, 8.511], [8.672, 3.297, 3.469], [2.849, 1.882, 6.468], [8.959, 6.841, 9.137], [4.321, 5.781, 0.537], [6.597, 4.931, 9.139], [5.369, 2.426, 0.073], [9.237, 8.492, 1.56], [6.674, 9.114, 2.885], [1.817, 9.55, 2.54], [8.133, 2.373, 6.213], [6.559, 1.718, 2.733], [8.873, 1.687, 1.207], [3.955, 7.786, 2.212], [8.686, 4.855, 7.276], [6.598, 4.387, 1.765], [5.448, 2.846, 7.32], [1.319, 5.571, 8.06], [0.687, 6.682, 5.74], [0.424, 2.728, 7.97], [7.774, 2.52, 8.845]], "Si": [[3.288, 0.313, 5.722], [3.77, 3.27, 7.083], [8.274, 1.761, 2.802], [6.018, 5.629, 0.648], [0.724, 8.42, 6.22], [0.2, 6.876, 4.103], [1.158, 2.311, 6.506], [7.726, 5.895, 8.245], [0.325, 5.243, 6.654], [8.12, 1.051, 9.718], [5.115, 0.696, 9.787], [5.883, 0.451, 3.748], [8.543, 7.081, 0.814], [0.944, 0.288, 3.873], [8.065, 0.656, 5.99], [3.536, 9.44, 2.565], [6.248, 3.253, 8.831], [6.429, 2.498, 5.902], [0.288, 3.378, 4.123], [5.751, 2.855, 1.722], [6.109, 8.869, 1.274], [8.022, 4.769, 2.701], [8.374, 8.887, 3.026], [0.968, 8.818, 1.217], [0.758, 6.982, 8.941], [8.775, 3.133, 7.612], [3.474, 7.271, 0.593]]}}, "run_times": ["melt and quenches on learned NEPs in LAMMPS, and an anneal on PET-MAD-S 1.6, 6 runs (113 to 118 atoms): 5,267 to 6,281 s each on 4 vCPUs (AMD EPYC).", "r²SCAN+rVV10 relaxation in VASP, 6 runs (113 to 118 atoms): 431 to 912 s each on 16 vCPUs (AMD EPYC, Intel Xeon).", "r²SCAN response to a field in VASP (117 atoms): 1,025 s on 16 vCPUs (AMD EPYC).", "r²SCAN+rVV10 force constants in VASP (117 atoms): 779 s on 16 vCPUs (AMD EPYC).", "r²SCAN+rVV10 elastic constants in VASP, 5 runs (113 to 117 atoms): 603 to 1,511 s each on 16 vCPUs (AMD EPYC).", "HSE06 levels in VASP, 4 runs (113 to 118 atoms): 116 to 472 s each on 16 vCPUs (AMD EPYC).", "r²SCAN optical spectrum in VASP, 4 runs (113 to 118 atoms): 390 to 749 s each on 16 vCPUs (AMD EPYC, Intel Xeon).", "r²SCAN response to a field in VASP, with no result, 3 runs: 62 to 2,188 s each on 16 vCPUs (AMD EPYC, Intel Xeon).", "r²SCAN+rVV10 elastic constants in VASP, with no result: 483 s on 16 vCPUs (AMD EPYC)."]}